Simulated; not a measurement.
{"formula": "Mg2Ru5SiP2", "space_group": "P4/mbm", "property": "band gap", "method": {"name": "HSE06, without phonons or spin–orbit coupling", "program": "dft", "known_error": "In our tests HSE06 closed several narrow gaps, of up to 0.3 eV, and an optical one of 0.75 eV. A zero can also be false where the real crystal has a lower symmetry."}, "values": {"band_gap_eV": 0.0}, "structure": {"cell": {"a": 9.63, "c": 3.005}, "sites": [["Mg", "4g", 0.1716, 0.6716, 0], ["Ru", "2c", 0, 0.5, 0.5], ["Ru", "8j", 0.0731, 0.2008, 0.5], ["Si", "2a", 0, 0, 0], ["P", "4g", 0.3683, 0.8683, 0]], "relaxed_in": "r²SCAN", "starting_structure": "a calculated one from the Alexandria database"}, "ground_state": {"method": "r²SCAN", "program": "dft", "energy_above_hull_meV_per_atom": 7, "band_gap_eV": 0.0, "magnetic_order": "none"}, "run_times": {"this_property": ["HSE06 single point with band energies (20 atoms, 81 k-points, bands at 12 k-points): 2.9 min on 16 vCPUs (Intel Xeon)."]}}